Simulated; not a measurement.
{"formula": "Na2CaVO(PO4)2", "space_group": "Pnma", "property": "magnetic ordering temperature, exchange couplings and magnons", "method": {"name": "r²SCAN+U (U = 1 eV on V) fit to collinear orders' energies, with a classical Monte Carlo", "program": "The DFT code and UppASD 6.0.2", "known_error": "On oxides and fluorides with a U it was mostly too low, and came within a quarter of the measured ordering temperature for 7 of 9 in our first test but only 1 of 11 in a second, where it gave 0.1 to 2 times the measured one, and it was far too high for a ferromagnetic iodide."}, "notes": ["These values belong to the calculated collinear order, which may well not be the real one, and another order would have others.", "The couplings are from the energies of collinear orders, with the relaxed crystal held. 15 runs were made, in cells of up to 120 atoms. The k-meshes have 8 to 16 points.", "The model leaves out anisotropy, which can hold a collinear order against a small gain.", "The Curie–Weiss temperature is much rougher than an ordering temperature, and can have the wrong sign where couplings compete.", "A coupling's neighbours are the number of such pairs that an atom of its first site has, on average.", "With the same couplings, quantum spins S would have mean-field and Curie–Weiss temperatures (S + 1)/S times as large as these classical ones.", "With a U the couplings and magnons may still be too strong. Classical spins order too low, which can hide that in the temperature.", "The remaining notes are on the crystal's structure and ground state.", "r²SCAN+U can choose the wrong magnetic order, or give one to a crystal that really has none.", "A U can give moments to a compound with one d electron that really has none, as it does the metal SrVO₃, and VO₂, whose ions really pair."], "caution": "Some of these results are doubtful; see the notes after them.", "structure": {"cell": {"a": 10.51, "b": 6.565, "c": 10.047}, "sites": [["Na", "8d", 0.2134, 0.003, 0.1343], ["Ca", "4c", 0.0603, 0.25, 0.4109], ["V", "4c", 0.0329, 0.25, 0.8068], ["P", "4c", 0.321, 0.25, 0.9181], ["P", "4c", 0.4098, 0.25, 0.3639], ["O", "4c", 0.1105, 0.25, 0.6682], ["O", "4c", 0.1746, 0.25, 0.9359], ["O", "4c", 0.2745, 0.25, 0.3056], ["O", "4c", 0.3559, 0.25, 0.7697], ["O", "4c", 0.4073, 0.25, 0.5162], ["O", "8d", 0.0122, 0.5646, 0.8088], ["O", "8d", 0.124, 0.564, 0.4883]], "relaxed_in": "r²SCAN+U (U = 1 eV on V)", "starting_structure": "a measured one from the Crystallography Open Database"}, "values": {"curie_temperature_K": null, "mean_field_temperature_K": null, "curie_weiss_temperature_K": -0.28, "model_keeps_the_order": false, "magnon_bandwidth_meV": null, "mean_spins_with_what_they_induce_μB": {"V": 1.0}, "chief_couplings": [{"pair": "V–V", "distance_Å": 5.13, "neighbours": 2, "J_meV": 0.03}, {"pair": "V–V", "distance_Å": 5.38, "neighbours": 2, "J_meV": -0.02}, {"pair": "V–V", "distance_Å": 6.56, "neighbours": 2, "J_meV": -0.08}, {"pair": "V–V", "distance_Å": 7.02, "neighbours": 2, "J_meV": 0.02}, {"pair": "V–V", "distance_Å": 7.54, "neighbours": 4, "J_meV": 0.0}, {"pair": "V–V", "distance_Å": 8.45, "neighbours": 4, "J_meV": 0.0}, {"pair": "V–V", "distance_Å": 8.49, "neighbours": 4, "J_meV": 0.0}]}, "ground_state": {"method": "r²SCAN+U", "program": "dft", "energy_above_hull_meV_per_atom": 0, "magnetic_order": "ferromagnetic", "kind_of_order_is_decided_in_this_method": false}, "notes_on_the_results": {"notes": ["They are fitted to E = −Σ J e·e over pairs of unit vectors, so a positive J favours parallel spins. There are 7 couplings, out to 8.5 Å, which take in those of longer bonds. The fit misses the energies by 0.00 meV per spin, where those energies span 0.24 meV per spin. One of the orders lies 0.12 meV per spin below the calculated order.", "All of one atom's couplings add up to: V −0.07 meV.", "Cooled in UppASD, the model ends in a spiral with a period of about 8.6 Å, 0.13 meV per spin below this order. In that state the V–V pairs at 5.38 Å that are parallel in this order have a mean cosine of −1.00, and the V–V pairs at 6.56 Å that are parallel in this order have a mean cosine of −0.94.", "In a classical Monte Carlo (UppASD) the cooled state orders at 0.32 K, against 0.72 K in mean field. Since that state isn't the collinear order that was calculated, neither of its temperatures is given as a value.", "The remaining notes are on the crystal's structure and ground state.", "The magnetic order is undecided, since the lowest states are too close to rank with confidence."]}, "run_times": {"this_property": ["r²SCAN+U single point, 15 runs (spin-polarised): from 23 s (60 atoms, 16 k-points) to 44 s (120 atoms, 8 k-points) on 16 vCPUs (AMD EPYC), summing to 8.5 min.", "UppASD, classical Heisenberg Monte Carlo temperature scan with the model's ground state (4 spins and 40 couplings per cell, supercells of some thousands of spins): 41 s on 16 vCPUs (AMD EPYC).", "Together these used 2.4 vCPU-hours."]}}